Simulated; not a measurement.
{"title": "PH₂C(CH₃)₃(g) → PHC(CH₃)₃* + H*, at two bonded surface atoms (bare In and bare P) on InP(110)", "sort": "dissociative adsorption", "process": "epitaxy on InP from the vapour, or its doping, pretreatment or contamination", "equation": "PH₂C(CH₃)₃(g) → PHC(CH₃)₃* + H*", "surface": "InP(110): unreconstructed, and the face of cleavage rather than the usual one of growth. It is clean. The site is two bonded surface atoms (In and P), which are bare. In the equation, * marks a group on the surface.", "molecules": ["tert-butylphosphine"], "series": [{"series": "dissociative adsorption, as the reaction changes (crystal: InP; face: (110); cover of the other sites: none; at two bonded surface atoms (bare In and bare P))", "what_changes": "the reaction", "here": "PH₂C(CH₃)₃(g) → PHC(CH₃)₃* + H*"}, {"series": "dissociative adsorption, as the face changes (reaction: PH₂C(CH₃)₃(g) → PHC(CH₃)₃* + H*; crystal: InP; cover of the other sites: none)", "what_changes": "the face", "here": "(110), at two bonded surface atoms (bare In and bare P)"}, {"series": "dissociative adsorption, as the crystal changes (reaction: PH₂C(CH₃)₃(g) → PHC(CH₃)₃* + H*; face: (110); cover of the other sites: none; site: two bonded surface atoms)", "what_changes": "the crystal", "here": "InP, at two bonded surface atoms (bare In and bare P)"}, {"series": "dissociative adsorption, as the site changes (reaction: PH₂C(CH₃)₃(g) → PHC(CH₃)₃* + H*; crystal: InP; face: (110); cover of the other sites: none)", "what_changes": "the site", "here": "at two bonded surface atoms (bare In and bare P)"}], "method": {"slab": "The slab has 5 atomic layers, and was built at the bulk's r²SCAN+rVV10 lattice constants. Its lowest layer is held, as is the underside's ending of H. The top's reconstruction and cover were chosen, and weren't tested against others. For this record DFT relaxed all but the 24 held atoms of the slab's 72 (In₃₀P₃₀H₁₂), in a periodic cell of 12.49 by 11.77 Å at 90° (1.47 nm²) that is 27.5 Å high. Any DFT that went into making the slab beforehand, as for its lattice constants, was done in our DFT code, another plane-wave PAW code.", "dft": "Plane-wave PAW DFT in VASP 6.6.1, with a cutoff of 500 eV, a 2×2 mesh of k-points shifted from Γ by 0.5 and 0.5 of a step, Gaussian smearing of 0.02 eV and a dipole correction. Each gas is one molecule in a box, at the same cutoff. The PAW datasets are VASP's C_GW_new, H_GW, In_d and P_h, whose projectors are applied in real space on slabs. Structures were converged on r²SCAN+rVV10's own forces, to 0.03 eV/Å unless a doubt says otherwise, by our optimiser, in which a learned potential only chooses the next point. Each energy is then a single point from a fresh start, with its total moment held at a whole number. Where a closed shell on a slab had orbitals that polarise easily, or a narrow gap, a start with opposed moments was tried too, and a triplet if that won, if the gap was narrow or, in r²SCAN+rVV10, if one atom had filled and empty levels close together. A molecule with a small gap was tried at other total moments. Other methods began from r²SCAN+rVV10's moments, and on a slab kept an open shell's total. The lowest state is given, and that search can miss a lower one. The values in HSE06-D3(BJ), rev-vdW-DF2 and RPBE are such single points on r²SCAN+rVV10's structures, and not those methods' own minima or saddles. RPBE has no dispersion term, so can put a state that dispersion binds, as it does a large adsorbed molecule, far too high. Short launches in RPBE start each run, seed its spins, and print the charges of r²SCAN+rVV10's orbitals, which they then hold still. Their energies and forces, of which VASP can warn, aren't used.", "search": "Paths were searched with the potential PET-MAD (PET-MAD-S 1.6, learned from r²SCAN without spin), with D3(BJ) added. From 2 choices of reacting atoms it relaxed 112 poses with the bonds half made, tried to climb from 16 of them to saddles, and drove the bonds from 10 other starts, and found 21 paths, repeats included. The choices were of these sorts: PHC(CH₃)₃ goes to the In atom and H to the P atom; PHC(CH₃)₃ goes to the P atom and H to the In atom. 3 of the lowest paths were then tried in DFT. The record gives one that runs downhill from the gas if there is one, and otherwise the lowest, preferring those without side reactions. Each saddle has a negative curvature in DFT, and was followed down on both sides. A lower path, or another reaction altogether, may exist. Any barrier between the gas and the path's start wasn't searched for in DFT.", "zero_point_terms": "They are harmonic, from the vibrations of 10 atoms at and around the reacting bonds, with all the others held. Each is for r²SCAN+rVV10's own states, and needn't suit a method whose value is between others. None is given for a value whose free molecule isn't wholly among those atoms. DFT's are from central differences of 0.03 Å, which soften the turning of an X–H, so that a free H₂'s or HF's reads up to about 200i cm⁻¹. "}, "known_errors": ["This sort of step missed our check against measurements. Against 3 measured activation energies of hydrides' and HCl's sticking on Si(001) and Ge(001), with zero-point terms added and the lowest of our mechanisms for each, r²SCAN+rVV10 was off by 0.33 eV on average (98% of their mean size), and too low in each. On the same structures the error was 0.26 eV (77%) in HSE06-D3(BJ), 0.21 eV (62%) in rev-vdW-DF2, 0.19 eV (57%) in RPBE. An apparent activation energy of sticking is only a rough measure of the saddle's energy from the gas. These checks, and any counts of repeated searches, are from calculations in our DFT code, another code. On our DFT code's structures for 81 cases, VASP's barriers and energies differed from that code's by a mean 0.016 eV in r²SCAN+rVV10 (1.4% of their mean size), by 0.009 eV or less in HSE06-D3(BJ) and RPBE (under 1%), and by 0.031 eV in rev-vdW-DF2 (3%). In the 38 quickest of 64 cases that were repeated whole, r²SCAN+rVV10's values differed by a median 0.013 eV (1%). But three of those searches ended with another path or site, and had values up to fourfold, or 1.5 eV, apart.", "In 94 random steps of this kind, a second search with two to four times the tries found a path more than 0.1 eV lower, or one with no barrier, in 6, where barriers averaged 1.0 eV. Six slower ones hadn't ended, and neither search can find a mechanism that wasn't among its routes.", "In our DFT code, a finer k-mesh moved barriers and reaction energies by under 0.01 eV on average (under 1%), and by 0.17 eV at most.", "Energies are electronic ones, extrapolated to no smearing, with no zero-point, thermal or entropy terms and no spin–orbit coupling. They hold for this slab and coverage, and the slab's size wasn't varied for this case."], "reacting_bonds": {"site_and_mechanism": "PHC(CH₃)₃ goes to the In atom and H to the P atom", "bonds_to_form": ["P73–In8", "H87–P4"], "bonds_to_break": ["P73–H87"]}, "outcome": "One saddle was found on the path.", "values": [{"quantity": "barrier", "definition": "The energy of the saddle less that of the adsorbed complex. The path itself starts 0.15 eV above the latter, and no barrier between those two was calculated.", "eV": {"r²SCAN+rVV10": 1.33, "HSE06-D3(BJ)": 1.4, "rev-vdW-DF2": 1.27, "RPBE": 1.2}, "agreement": "The slab's 3 methods with dispersion span 0.13 eV, or 10% of r²SCAN+rVV10's value.", "zero_point_term_to_add_eV": {"r²SCAN+rVV10": -0.12}}, {"quantity": "saddle's energy from the gas", "definition": "The energy of the saddle less that of the reactants apart. It's negative where the saddle lies below the gas's level.", "eV": {"r²SCAN+rVV10": 0.16, "HSE06-D3(BJ)": 0.04, "rev-vdW-DF2": 0.23, "RPBE": 0.93}, "agreement": "The slab's 3 methods with dispersion agree on the sign, and span 0.19 eV, or 119% of r²SCAN+rVV10's value. RPBE, without dispersion, has the same sign as r²SCAN+rVV10."}, {"quantity": "reverse barrier", "definition": "The energy of the saddle less that of the path's end.", "eV": {"r²SCAN+rVV10": 1.04, "HSE06-D3(BJ)": 1.12, "rev-vdW-DF2": 1.04, "RPBE": 0.97}, "agreement": "The slab's 3 methods with dispersion span 0.08 eV, or 8% of r²SCAN+rVV10's value.", "zero_point_term_to_add_eV": {"r²SCAN+rVV10": -0.09}}, {"quantity": "adsorption energy", "definition": "The energy of the adsorbed complex less that of the reactants apart. It's negative where the gas binds, before it reacts. Only places near the reacting sites were searched.", "eV": {"r²SCAN+rVV10": -1.17, "HSE06-D3(BJ)": -1.35, "rev-vdW-DF2": -1.04, "RPBE": -0.27}, "agreement": "The slab's 3 methods with dispersion agree on the sign, and span 0.31 eV, or 26% of r²SCAN+rVV10's value. RPBE, without dispersion, has the same sign as r²SCAN+rVV10."}, {"quantity": "reaction energy", "definition": "The energy of the path's end less that of the reactants apart. It's negative where the step releases energy. The product is the minimum in which this path ends, and may not be the lowest.", "eV": {"r²SCAN+rVV10": -0.89, "HSE06-D3(BJ)": -1.08, "rev-vdW-DF2": -0.81, "RPBE": -0.04}, "agreement": "The slab's 3 methods with dispersion agree on the sign, and span 0.27 eV, or 30% of r²SCAN+rVV10's value. RPBE, without dispersion, has the same sign as r²SCAN+rVV10."}], "rate_constants": {"about": "log₁₀ of rates in s⁻¹ over one saddle at one site, by harmonic transition-state theory. Each takes its method's energies, and r²SCAN+rVV10's quantum vibrations of the atoms that the zero-point terms cover, with those under 50 cm⁻¹ raised to that. The spread is that of the methods with dispersion. It isn't the whole error, since tunnelling, other paths, anharmonic motion and the other atoms' entropy are left out. None is given where a barrier is too low for the theory, or from a molecule that the method binds by under 3kT. They haven't been checked against measurements, and aren't rates of growth or etching.", "tables": [{"of": "From the adsorbed complex over the saddle. The molecule can desorb instead, so this doesn't rank gases by how readily they react.", "rates": [{"celsius": 400, "log10_per_second": {"r²SCAN+rVV10": 3.7, "HSE06-D3(BJ)": 3.2, "rev-vdW-DF2": 4.1, "RPBE": 4.7}, "spread_in_decades": 0.9}, {"celsius": 550, "log10_per_second": {"r²SCAN+rVV10": 5.4, "HSE06-D3(BJ)": 5.0, "rev-vdW-DF2": 5.8, "RPBE": 6.2}, "spread_in_decades": 0.8}, {"celsius": 700, "log10_per_second": {"r²SCAN+rVV10": 6.6, "HSE06-D3(BJ)": 6.2, "rev-vdW-DF2": 6.9, "RPBE": null}, "spread_in_decades": 0.7}]}, {"of": "Backwards from the path's end over the saddle.", "rates": [{"celsius": 400, "log10_per_second": {"r²SCAN+rVV10": 5.6, "HSE06-D3(BJ)": 5.0, "rev-vdW-DF2": 5.6, "RPBE": 6.1}, "spread_in_decades": 0.6}, {"celsius": 550, "log10_per_second": {"r²SCAN+rVV10": 6.9, "HSE06-D3(BJ)": 6.4, "rev-vdW-DF2": 7.0, "RPBE": 7.4}, "spread_in_decades": 0.6}, {"celsius": 700, "log10_per_second": {"r²SCAN+rVV10": 7.9, "HSE06-D3(BJ)": 7.5, "rev-vdW-DF2": 7.9, "RPBE": 8.2}, "spread_in_decades": 0.4}]}]}, "notes": ["HSE06-D3(BJ)'s exact exchange is on VASP's coarser grid (PRECFOCK = Fast). "], "states": {"about": "All of these are r²SCAN+rVV10's, unless a key names another method. An atom's number is its place in the cell, and a bonded neighbour is any atom within about 1.3 times the sum of the covalent radii, which at a saddle can be a mere contact. Energies count from the surface before the step, with any arriving gas far away. An imaginary wavenumber is from DFT's curvature along a direction that the optimiser's model gave, so its size is roughly a lower limit. Stiff vibrations are the harmonic ones above 1300 cm⁻¹, of the atoms around the reacting bonds alone. A slab's gap and edges are those of the whole thin slab at its k-points, surface states and underside included, so they aren't the material's own. Those points omit Γ, so they can overstate even the slab's gap, and serve only to compare states. Where a molecule has no bound empty level, its LUMO is a state of its box. The dipole is the whole cell's, and is positive where its positive end is on top. Bader's charges are from VASP's smooth valence density, in basins that critic2 found, and in tests lay up to 0.23 e from those of our DFT code (about 6% of Si's, and 10% of H's). Bader's charges are left out where their basins were doubtful, and on a slab with covalent bonds between like atoms, where their signs can mislead. Hirshfeld's are on another scale, and are usually several times smaller. ", "in_order": [{"state": "the surface before the step", "is": "a minimum", "bonded_neighbours_Å": {"P4": "In7 2.51, In8 2.51, In16 2.57", "In8": "P5 2.51, P4 2.51, P20 2.52"}, "bader_charges_e": {"P4": -0.79, "In8": 0.84}, "hirshfeld_charges_e": {"P4": -0.26, "In8": 0.29}, "gap_eV": {"r²SCAN+rVV10": 1.96, "HSE06-D3(BJ)": 2.37}, "band_edges_from_the_vacuum_eV": {"r²SCAN+rVV10": {"highest_filled": -5.61, "lowest_empty": -3.66}, "HSE06-D3(BJ)": {"highest_filled": -5.83, "lowest_empty": -3.46}}, "dipole_e_Å": -0.01}, {"state": "the arriving gas", "is": "a molecule of PC₄H₁₁", "lengths_Å": {"P73–H87": 1.42}, "stiff_vibrations_per_cm": [2362, 2371], "bonded_neighbours_Å": {"P73": "H87 1.42, H88 1.42, C74 1.88", "H87": "P73 1.42"}, "bader_charges_e": {"P73": 1.29, "H87": -0.46}, "hirshfeld_charges_e": {"P73": 0.07, "H87": -0.02}, "homo_lumo_gap_eV": {"r²SCAN+rVV10": 5.78, "HSE06-D3(BJ)": 6.06}}, {"state": "the adsorbed complex", "is": "a minimum off the path, the lowest that was found with the gas whole, which may lie at another site", "energy_eV": -1.17, "lengths_Å": {"P73–H87": 1.41, "P73–In8": 2.7, "H88–P11": 2.82}, "stiff_vibrations_per_cm": [2417, 2441], "bonded_neighbours_Å": {"In8": "P4 2.54, P5 2.54, P20 2.55, P73 2.70", "P11": "In3 2.51, In2 2.51, In23 2.58", "P73": "H88 1.41, H87 1.41, C74 1.86, In8 2.70", "H87": "P73 1.41", "H88": "P73 1.41"}, "bader_charges_e": {"In8": 0.88, "P11": -0.84, "P73": 1.34, "H87": -0.43, "H88": -0.42, "sum over the atoms from the gas": 0.17}, "hirshfeld_charges_e": {"In8": 0.21, "P11": -0.27, "P73": 0.19, "H87": 0.01, "H88": -0.01}, "gap_eV": {"r²SCAN+rVV10": 1.97, "HSE06-D3(BJ)": 2.39}, "dipole_e_Å": 0.67}, {"state": "the path's start", "is": "a minimum", "energy_eV": -1.03, "lengths_Å": {"P73–In8": 2.72, "H87–P4": 3.33, "P73–H87": 1.41}}, {"state": "the saddle", "is": "a saddle", "energy_eV": 0.16, "lengths_Å": {"P73–In8": 2.56, "H87–P4": 1.66, "P73–H87": 1.82}, "angles_deg": {"H87–P73–In8": 76, "P73–H87–P4": 125}, "imaginary_wavenumber_per_cm": 752, "stiff_vibrations_per_cm": [2380], "bonded_neighbours_Å": {"P4": "H87 1.66, In7 2.50, In16 2.55, In8 2.61", "In8": "P20 2.52, P5 2.54, P73 2.56, P4 2.61", "P73": "H88 1.42, H87 1.82, C74 1.88, In8 2.56", "H87": "P4 1.66, P73 1.82"}, "bader_charges_e": {"P4": -0.75, "In8": 0.88, "P73": 0.62, "H87": 0.02, "sum over the atoms from the gas": -0.1}, "hirshfeld_charges_e": {"P4": -0.22, "In8": 0.22, "P73": 0.07, "H87": -0.02}, "gap_eV": {"r²SCAN+rVV10": 1.98, "HSE06-D3(BJ)": 2.4}, "dipole_e_Å": 0.36}, {"state": "the path's end", "is": "a minimum", "energy_eV": -0.89, "lengths_Å": {"P73–In8": 2.53, "H87–P4": 1.42, "P73–H87": 4.36}, "stiff_vibrations_per_cm": [2347, 2382], "bonded_neighbours_Å": {"P4": "H87 1.42, In7 2.53, In16 2.57, In8 2.68", "In8": "P73 2.53, P5 2.55, P20 2.59, P4 2.68", "P73": "H88 1.42, C74 1.89, In8 2.53", "H87": "P4 1.42"}, "bader_charges_e": {"P4": -0.19, "In8": 0.88, "P73": 0.56, "H87": -0.43, "sum over the atoms from the gas": -0.68}, "hirshfeld_charges_e": {"P4": -0.12, "In8": 0.24, "P73": -0.03, "H87": -0.01}, "gap_eV": {"r²SCAN+rVV10": 1.92, "HSE06-D3(BJ)": 2.38}, "dipole_e_Å": 0.12}]}, "structures": {"about": "Positions in Å of the reacting groups and the atoms that hold them, with the vacuum along +z. The slab is periodic in its plane, so two bonded atoms may be printed a cell apart. The minima and saddles are r²SCAN+rVV10's.", "the path's start": "P4 2.08 4.13 15.96; P5 6.23 4.16 16.00; In7 0.00 5.36 15.32; In8 4.16 5.55 15.53; In16 2.08 2.88 13.74; P20 4.17 7.27 13.67; P73 3.72 6.60 18.00; C74 4.70 7.57 19.26; C75 6.18 7.31 18.98; H76 6.79 7.83 19.73; H77 6.42 6.24 19.03; H78 6.47 7.69 18.00; C79 4.37 9.05 19.10; H80 4.98 9.63 19.79; H81 4.58 9.40 18.09; H82 3.31 9.26 19.32; C83 4.32 7.10 20.67; H84 4.88 7.70 21.40; H85 3.26 7.24 20.87; H86 4.58 6.05 20.83; H87 3.56 5.36 18.67; H88 2.40 7.08 18.18", "the saddle": "P4 2.08 4.29 15.75; P5 6.23 4.16 15.99; In7 -0.09 5.44 15.28; In8 4.26 5.73 15.63; In16 2.08 2.76 13.70; P20 4.18 7.30 13.66; P73 3.24 6.10 17.95; C74 4.07 6.95 19.41; C75 5.48 6.38 19.54; H76 5.98 6.82 20.41; H77 5.47 5.30 19.67; H78 6.08 6.61 18.65; C79 4.12 8.46 19.15; H80 4.61 8.95 20.00; H81 4.69 8.69 18.25; H82 3.12 8.88 19.04; C83 3.25 6.66 20.68; H84 3.72 7.15 21.54; H85 2.23 7.03 20.59; H86 3.21 5.58 20.88; H87 2.39 4.61 17.34; H88 2.17 6.99 17.67", "the path's end": "P4 2.15 4.45 15.60; P5 6.25 4.09 16.00; In7 -0.15 5.47 15.30; In8 4.41 5.85 15.94; In16 2.10 2.82 13.61; P20 4.18 7.21 13.75; P73 3.88 7.22 18.01; C74 5.30 6.88 19.22; C75 6.69 7.03 18.63; H76 7.45 6.90 19.41; H77 6.87 6.26 17.86; H78 6.83 8.01 18.17; C79 5.12 7.90 20.35; H80 5.87 7.72 21.13; H81 5.26 8.92 19.98; H82 4.13 7.83 20.81; C83 5.11 5.46 19.77; H84 5.84 5.27 20.57; H85 4.11 5.33 20.20; H86 5.26 4.71 19.00; H87 1.93 3.55 16.68; H88 4.42 8.42 17.45"}, "run_times": ["relaxations with the learned potential PET-MAD and D3(BJ) (72 atoms): 23 s on 8 vCPUs (AMD EPYC).", "search for the step's paths with the learned potential PET-MAD and D3(BJ) (88 atoms): 1,621 s on 16 vCPUs (Intel Xeon).", "r²SCAN+rVV10 relaxation in VASP, with the learned potential PET-MAD choosing the steps, 3 runs (72 to 88 atoms): 657 to 879 s each on 32 vCPUs (AMD EPYC).", "r²SCAN+rVV10 single point in VASP, after a rough start in RPBE, 6 runs (72 to 88 atoms): 449 to 838 s each on 32 vCPUs (AMD EPYC, Intel Xeon).", "r²SCAN+rVV10 relaxation of a molecule in VASP, with the learned potential PET-MAD choosing the steps (16 atoms): 2,331 s on 8 vCPUs (AMD EPYC).", "r²SCAN+rVV10 single point of a molecule in VASP, after a rough start in RPBE (16 atoms): 212 s on 8 vCPUs (Intel Xeon).", "r²SCAN+rVV10 search for saddles and their ends in VASP, with the learned potential PET-MAD choosing the steps (88 atoms): 15,014 s on 32 vCPUs (AMD EPYC).", "rev-vdW-DF2 single point of a molecule in VASP, after a rough start in RPBE (16 atoms): 79 s on 8 vCPUs (AMD EPYC).", "RPBE single point of a molecule in VASP, after a rough start in RPBE (16 atoms): 47 s on 8 vCPUs (AMD EPYC).", "HSE06-D3(BJ) single point of a molecule in VASP, after a rough start in RPBE (16 atoms): 49 s on 8 vCPUs (AMD EPYC).", "rev-vdW-DF2 single point in VASP, after a rough start in RPBE, 4 runs (72 to 88 atoms): 348 to 558 s each on 32 vCPUs (AMD EPYC, Intel Xeon).", "RPBE single point in VASP, after a rough start in RPBE, 4 runs (72 to 88 atoms): 230 to 434 s each on 32 vCPUs (AMD EPYC).", "HSE06-D3(BJ) single point in VASP, after a rough start in RPBE, 4 runs (72 to 88 atoms): 2,206 to 6,025 s each on 32 vCPUs (AMD EPYC).", "r²SCAN+rVV10 force constants by finite differences in VASP, 4 runs (72 to 88 atoms): 6,130 to 14,696 s each on 32 vCPUs (AMD EPYC, Intel Xeon).", "r²SCAN+rVV10 force constants by finite differences in VASP (16 atoms): 1,170 s on 8 vCPUs (AMD EPYC)."]}